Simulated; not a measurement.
{"formula": "ScMgNi2", "space_group": "Fm-3m", "property": "orbital make-up of the electronic states", "method": {"name": "r²SCAN, with Löwdin's projections of the states", "program": "our DFT code", "known_error": "In our tests on 61 crystals, our DFT code and VASP agreed within 0.05 eV on a centre and 1 point on a share nine times in ten, but another choice of orbitals often changes a share by 10 to 60% of itself, and typically moves a centre by 0.1 eV, or by 0.3 for an early metal's d and 0.7 for a metal's p."}, "notes": ["Our DFT code projects the states on free atoms' orbitals, made orthogonal by Löwdin's method, and our own script averages over energy, so counts and shares are approximate.", "A shell's centre is the mean energy of the middle 80% of its filled states, over all its element's atoms, and its marks are the means around their 10% and 90% points. Its count includes its share of the bonds, so a formally empty shell has one too.", "Energies are from the Fermi level, and states are counted down to −12 eV, or −17 for Sc 3d. A shell may have gaps between its marks, so its centre is a mean and needn't be a level. Weight in a distant band can pull a mark far out, and the centre too.", "Densities of states are of both spins, and are converged to about 5%, except beside narrow peaks and in dips. Those at the Fermi level are averaged over about 0.1 eV, so beside a steep edge they take in its tail.", "The rest of the states lies in shells that aren't named, such as most elements' outer s, or in no orbital, as between the atoms. Most metals' empty p shells aren't projected on, so their neighbours' counts and shares take in part of that weight.", "The d shell of Sc is wide enough to take in part of the neighbours' states, so its weight in the filled states and at the Fermi level can be too high."], "structure": {"cell": {"a": 6.166}, "sites": [["Sc", "4a", 0, 0, 0], ["Mg", "4b", 0.5, 0.5, 0.5], ["Ni", "8c", 0.25, 0.25, 0.25]], "relaxed_in": "r²SCAN", "starting_structure": "a calculated one from the Alexandria database"}, "values": {"filled_shells": {"Sc 3d": {"electrons_per_atom": 2.1, "centre_eV": -2.19, "lower_mark_eV": -3.8, "upper_mark_eV": -0.4}, "Ni 3d": {"electrons_per_atom": 9.0, "centre_eV": -1.87, "lower_mark_eV": -2.7, "upper_mark_eV": -1.1}}, "states_at_the_fermi_level_per_eV_per_atom": 0.71, "mean_states_per_eV_per_atom_in_ranges_from_the_fermi_level": {"−1.5 to 0 eV": 0.93, "−0.3 to 0 eV": 0.8, "0 to 0.3 eV": 0.66, "0 to 1.5 eV": 0.56}, "shares_at_the_fermi_level_percent": {"Ni 3d": 37, "Sc 3d": 28, "the rest": 35}, "states_at_the_fermi_level_per_eV_per_atom_of_its_element": {"Sc 3d": 0.8, "Ni 3d": 0.53}}, "ground_state": {"method": "r²SCAN", "program": "our DFT code", "energy_above_hull_meV_per_atom": 65, "magnetic_order": "none"}, "notes_on_the_results": {"notes": ["Within 1.5 eV of the Fermi level the density of states, per eV and atom and averaged over about 0.1 eV, is highest (4.13) at the lower end of that range. Within 1.5 eV of the Fermi level it is lowest (0.28) at −0.55 eV."]}, "run_times": {"this_property": ["Our DFT code, r²SCAN single point with density of states (4 atoms, 10×10×10 k-mesh, 18×18×18 k-mesh for the density of states): 10 s on 4 vCPUs (AMD EPYC)."]}}